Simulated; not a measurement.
{"what": "the Si 2p and N 1s XPS lines at a defect", "defect": "a dangling bond on Ga, backed by three N", "passivant": "Si in place of the Ga", "place": "0.6 Å into the GaN from interface 1, the Ga face, (0001), of GaN under SiO₂", "stack": "SiO₂ on the polar faces of GaN", "series": ["XPS lines: one dangling bond's passivants (at H156, a dangling bond on Ga, backed by three N) in a stack of SiO₂ on the polar faces of GaN, by the passivant", "XPS lines: Si in place of the Ga on the dangling bonds in a stack of SiO₂ on the polar faces of GaN"], "model": "The clean cell has 266 atoms and is 11.5 × 11.5 Å in the plane. It repeats 12 Å of GaN and 13 Å of amorphous SiO₂, with no vacuum. In the plane the GaN has r²SCAN's lattice constant (a = 3.184 Å). The film is one small, fully bonded network of about 2.3 g/cm³, which stands in for the glass. Interface 1 has 12 Ga–O bonds to the film. Interface 2 has seven N–Si and four N–Ga bonds to the film, with four Ga atoms in the film beside it. Both faces' bonding was chosen by counting electrons, to fill every bond and to offset the crystal's polarisation. The cell has one threefold Ga atom and three threefold O atoms. The cell is one of 48 networks that were annealed by switching bonds under a model of springs, with six H atoms on chosen sorts of site. The learned potential PET-MAD relaxed the lowest, and r²SCAN chose among eight for a low energy, a clean gap, a small field in the channel and a usual density. The cell was aged until 47 anneals and pushes with PET-MAD proposed nothing that r²SCAN put 0.01 eV lower. r²SCAN then relaxed its atoms and its period. A real interface has many local structures, and this is only one.", "method": "XPS binding energies by ΔSCF in VASP 6.6.1, with plane waves to 420 eV and PAW potentials, in the screened hybrid HSE06, the meta-GGA r²SCAN and the GGA PBEsol, each self-consistent. A binding energy is the total energy with one core electron taken from one atom, less the ground state's, with the atoms held. The valence electrons relax about the hole. The hole is spherical and has no spin, and the other core electrons are frozen, so there are no multiplets, spin–orbit splittings, satellites or widths. The structures were relaxed beforehand in our DFT code's HSE06. The runs have the one k-point (¼, ¼, ¼). The electron leaves the cell, and the hole's periodic images are removed by this study's own solution of Komsa and Pasquarello's model, with the layers' calculated optical permittivities. That leaves a lone hole at its nearest interface, with the thick layer on each side going on for ever, and with any layer of under 8.5 Å between them as it is. No layer has free carriers. The defect has the lowest form that a search found near its site, from starts that were built by rule or proposed by learned potentials. It's named as it was built, and its bonds show what it became. Only a few of the added and near atoms have a hole. Most near ones were picked for a bond to an added atom or for the largest change of their potential in our DFT code, so they aren't typical. Each charge has the spin that a search for lower electronic states found in our DFT code, and keeps it with the hole. Of the charges that stayed at the defect, those given are up to three that HSE06 has lowest as the Fermi level crosses the gap of GaN, with the one at its top, and the neutral one of a bare O vacancy. None under −4 was tried, and those over +4 only for some impurities and added protons. The defect's own images are removed by that model too, with static permittivities, and its cell is lined up with the clean stack at the far atoms. The PAW files are Ga_d, H, N, O and Si_GW. VASP's warning from BRMIX comes once, as a charged cell's run starts from neutral atoms' densities, and is harmless there. Where mixing didn't settle, a run went on by direct minimisation, and any error from FEXCP is that first try's.", "known_errors": "Against measurements, this study's HSE06 values (r²SCAN's at metals) were off on average by 0.32 eV (28.4%) in 55 shifts of atoms at interfaces or defects (with the right sign in 50 of the 51 of 0.3 eV or more), 0.33 eV (12.1%) in 16 shifts between layers (with the right sign in 16 of the 16 of 0.3 eV or more) and 0.42 eV (42% of a typical shift of 1 eV) in 38 lines counted from another element's or from a metal's Fermi level. Our marks are 25% with nine right signs in ten for each of the first two groups, and 0.5 eV for the third. By those, the first misses. Without GeO₂'s values, whose miss led us to change Ge's PAW file, the first group was 0.29 eV (26.6%) off, and the first misses. 49 more measured values have no calculated one. A measured peak's assignment to a bonding is itself often inferred, and some were measured on another shell, as Ga's and Ge's 3d. Of the shifts in the first two groups, Si's 36 were 0.20 eV (10.8%) off. As a test of the frozen core, HSE06's shifts between gas molecules were set against all-electron ΔSCF in PySCF: Si 2p was, on average over 5 shifts, 0.26 eV (12%) too large; N 1s was, on average over 5 shifts, 0.07 eV (2%) off. In r²SCAN, a cell of twice the area moved six shifts in three clean stacks by up to 0.04 eV (4% of a shift of 1 eV), and a 4 × 4 mesh of k-points by up to 0.01. A shift between two layers includes this model's interface dipole. Its error can only be judged from the band offsets, which have the functional's own error too. In our DFT code's HSE06 its barrier for holes from GaN into amorphous SiO₂, at its (0001) face, is 1.16 eV (53%) under the median of 4 laboratories' measurements, which span 1.4 eV. In our DFT code's HSE06 its barrier for holes from GaN into amorphous SiO₂, at its (000-1) face, is 1.60 eV (60%) under the median of 2 laboratories' measurements, which span 1.1 eV. Over this study's defects the size checks average 0.02, 0.03 and 0.07 eV at charges 0, ±1 and ±2 (about 9, 3 and 6% of the initial-state changes), though far-reaching forms have none. At ±3 and ±4, where few have one, the correction for the defect's images averages 0.4 eV (25%). No higher charge has one, so those are the least sure. ", "notes": ["An unpaired electron splits the lines of the atoms that it lies on, and the values are of the mean.", "No value is given where the hole pulls an empty level under the filled ones, and draws electrons into it, which sudden photoemission need not do. That is so in r²SCAN and PBEsol for Si267 in charge +1."], "conventions": "A shift is positive where the binding energy is higher, and counts from a layer's mean line in the clean stack: Si 2p from that of the amorphous SiO₂ and N 1s from that of the GaN. A mean line is that of the layer's regular inner atoms, with their mean initial state and the mean screening of up to three of them. A shift's initial-state part is that of the core's Kohn–Sham level in the ground state, and its final-state part is the rest, which comes from how the hole is screened. Each binding energy is calculated as a difference from the same line in a gas, and put on an absolute scale by the measured Si 2p at 107.3 eV in SiH₄ (as given in Ozaki, arXiv:1607.05544, 2016) and N 1s at 405.56 eV in NH₃ (as given in Huang, J. Chem. Theory Comput., 20, 7990, 2024). A shift uses no measured value. The valence edge of GaN is its bulk's, at the layer's middle in the clean stack, in each functional's own bands, and a crystal's includes spin–orbit coupling. Its distance from this cell's last filled level is our DFT code's, with r²SCAN's for PBEsol. A measurement from the Fermi level is higher by that level's height over the edge. An IAO charge is an atom's charge in our DFT code's intrinsic atomic orbitals, in HSE06, without the hole. Atoms keep their numbers in the clean stack. A depth counts from the plane that divides two layers, which an interface's own atoms can lie on either side of. Interface 1 is the Ga face, (0001), of GaN under SiO₂. Interface 2 is the N face, (000-1), of GaN under SiO₂. Added atoms follow the last. A change is an atom's binding energy with the defect, less its own in the clean stack. Places in Å count from the defect's centre, with z across the layers.", "mean_lines_of_the_clean_stack": [{"line": "N 1s", "layer": "GaN", "inner_atoms": 45, "of_which_a_hole_counts_in_the_mean": 1, "shift_eV": "the zero", "N 1s binding energy from the valence edge of GaN, eV": {"HSE06": 395.29, "r²SCAN": 395.77, "PBEsol": 396.26}, "standard_deviation_of_their_initial_state_shifts_in_PBEsol_eV": 0.08, "slope_of_the_layer's_initial_state_shifts_along_z_in_PBEsol_eV_per_nm": -0.02, "part of the line that is screening by the other layers, in the continuum model, eV": 0.05}, {"line": "Si 2p", "layer": "amorphous SiO₂", "inner_atoms": 19, "of_which_a_hole_counts_in_the_mean": 3, "shift_eV": "the zero", "Si 2p binding energy from the valence edge of GaN, eV": {"HSE06": 100.65, "r²SCAN": 101.21, "PBEsol": 101.28}, "standard_deviation_of_their_initial_state_shifts_in_PBEsol_eV": 0.14, "slope_of_the_layer's_initial_state_shifts_along_z_in_PBEsol_eV_per_nm": 0.08, "part of the line that is screening by the other layers, in the continuum model, eV": -0.13}], "the_same_atoms_in_the_clean_stack": [{"atom": "N124", "place": "1.5 Å into the GaN from interface 1", "bonds_angstrom": {"Ga109": 1.885, "Ga137": 1.898, "Ga140": 1.931, "Ga138": 1.965}, "iao_charge": -0.89, "N 1s shift, eV": {"HSE06": -0.41, "r²SCAN": -0.4, "PBEsol": -0.37}, "parts_of_PBEsol's_shift_eV": {"initial_state": -0.53, "final_state": 0.16}}, {"atom": "N125", "place": "1.4 Å into the GaN from interface 1", "bonds_angstrom": {"Ga110": 1.923, "Ga141": 1.94, "Ga143": 1.957, "Ga138": 1.963}, "iao_charge": -0.86, "N 1s shift, eV": {"HSE06": -0.39, "r²SCAN": -0.38, "PBEsol": -0.37}, "parts_of_PBEsol's_shift_eV": {"initial_state": -0.45, "final_state": 0.08}}], "with_the_defect": [{"charge": "+2", "net_spin_moment_mu_B": 0, "Fermi levels at which our DFT code's HSE06 has it lowest of the charges that stayed at the defect, in eV over the valence edge of GaN where that layer comes nearest, in a gap of 3.21 eV": [0.0, 1.92], "place": "1.3 Å into the GaN from interface 1", "new_bonds_angstrom": {"N122–Si267": 1.71, "N124–Si267": 1.69, "N125–Si267": 1.69}, "atoms_with_a_hole": [{"atom": "Si267", "which": "added", "place": "1.3 Å into the GaN from interface 1", "bonds_angstrom": {"N124": 1.691, "N125": 1.695, "N122": 1.715}, "bond_angles_degrees": [117, 119, 124], "iao_charge": 1.49, "Si 2p shift, eV": {"HSE06": 0.93, "r²SCAN": 0.67, "PBEsol": 0.66}, "parts_of_PBEsol's_shift_eV": {"initial_state": 2.07, "final_state": -1.41}}, {"atom": "N124", "which": "bonded to the added Si", "place": "1.5 Å into the GaN from interface 1", "bonds_angstrom": {"Si267": 1.691, "Ga137": 1.978, "Ga109": 1.984, "Ga140": 2.036}, "iao_charge": -0.94, "N 1s shift, eV": {"HSE06": 1.5, "r²SCAN": 1.44, "PBEsol": 1.33}, "parts_of_PBEsol's_shift_eV": {"initial_state": 1.1, "final_state": 0.23}, "change_eV": {"HSE06": 1.9, "r²SCAN": 1.84, "PBEsol": 1.71}, "parts_of_PBEsol's_change_eV": {"initial_state": 1.63, "final_state": 0.08}}, {"atom": "N125", "which": "bonded to the added Si", "place": "1.3 Å into the GaN from interface 1", "bonds_angstrom": {"Si267": 1.695, "Ga141": 2.03, "Ga110": 2.038, "Ga143": 2.085}, "iao_charge": -0.92, "N 1s shift, eV": {"HSE06": 1.47, "r²SCAN": 1.42, "PBEsol": 1.3}, "parts_of_PBEsol's_shift_eV": {"initial_state": 1.17, "final_state": 0.13}, "change_eV": {"HSE06": 1.86, "r²SCAN": 1.8, "PBEsol": 1.67}, "parts_of_PBEsol's_change_eV": {"initial_state": 1.62, "final_state": 0.05}}], "near_atoms_angstrom": {"Si267": [0.0, 0.0, 0.0], "N124": [1.2, -1.17, -0.24], "N125": [0.48, 1.62, -0.09], "N122": [-1.63, -0.51, 0.13], "N93": [0.03, 0.02, -2.66], "Ga110": [0.52, 1.82, -2.12], "Ga107": [-1.76, -0.54, -2.19], "Ga109": [1.38, -1.29, -2.21], "Ga141": [-0.83, 3.01, 0.6], "Ga137": [1.05, -2.96, 0.58], "Ga140": [3.05, -0.85, 0.55], "Ga148": [-3.06, 0.89, 0.43], "Ga143": [2.26, 2.27, 0.78], "Ga136": [-2.24, -2.47, 0.57], "O151": [2.14, -1.92, 1.94], "N123": [-2.48, 2.55, -0.33], "N128": [3.52, 0.96, 0.05]}, "PBEsol's initial-state changes of the near atoms' lines, with no hole, eV": {"N124 1s": 1.63, "N125 1s": 1.62, "N122 1s": 1.59, "N93 1s": 1.2, "Ga110 2p": 1.22, "Ga107 2p": 1.26, "Ga109 2p": 1.22, "Ga141 2p": 1.08, "Ga137 2p": 1.09, "Ga140 2p": 1.16, "Ga148 2p": 1.01, "Ga143 2p": 1.11, "Ga136 2p": 1.03, "O151 1s": 1.17, "N123 1s": 0.82, "N128 1s": 0.88}}, {"charge": "+1", "net_spin_moment_mu_B": 1, "hirshfeld_spins_in_dft's_HSE06": {"Si267": 0.57}, "Fermi levels at which our DFT code's HSE06 has it lowest of the charges that stayed at the defect, in eV over the valence edge of GaN where that layer comes nearest, in a gap of 3.21 eV": [1.92, 2.71], "place": "0.8 Å into the GaN from interface 1", "new_bonds_angstrom": {"N122–Si267": 1.81, "N124–Si267": 1.77, "N125–Si267": 1.77}, "atoms_with_a_hole": [{"atom": "Si267", "which": "added", "place": "0.8 Å into the GaN from interface 1", "bonds_angstrom": {"N124": 1.773, "N125": 1.774, "N122": 1.812}, "bond_angles_degrees": [109, 110, 115], "iao_charge": 1.11, "Si 2p shift, eV": {"HSE06": -0.63}}, {"atom": "N124", "which": "bonded to the added Si", "place": "1.5 Å into the GaN from interface 1", "bonds_angstrom": {"Si267": 1.773, "Ga109": 1.938, "Ga137": 1.957, "Ga140": 2.003}, "iao_charge": -0.92, "N 1s shift, eV": {"HSE06": 0.66, "r²SCAN": 0.64, "PBEsol": 0.6}, "parts_of_PBEsol's_shift_eV": {"initial_state": 0.44, "final_state": 0.16}, "change_eV": {"HSE06": 1.07, "r²SCAN": 1.04, "PBEsol": 0.98}, "parts_of_PBEsol's_change_eV": {"initial_state": 0.97, "final_state": 0.01}}, {"atom": "N125", "which": "bonded to the added Si", "place": "1.4 Å into the GaN from interface 1", "bonds_angstrom": {"Si267": 1.774, "Ga110": 1.98, "Ga141": 2.003, "Ga143": 2.044}, "iao_charge": -0.9, "N 1s shift, eV": {"HSE06": 0.65, "r²SCAN": 0.64, "PBEsol": 0.58}, "parts_of_PBEsol's_shift_eV": {"initial_state": 0.51, "final_state": 0.07}, "change_eV": {"HSE06": 1.04, "r²SCAN": 1.02, "PBEsol": 0.96}, "parts_of_PBEsol's_change_eV": {"initial_state": 0.97, "final_state": -0.01}}], "near_atoms_angstrom": {"Si267": [0.0, 0.0, 0.0], "N124": [1.16, -1.15, -0.68], "N125": [0.44, 1.63, -0.54], "N122": [-1.69, -0.51, -0.39], "Ga137": [1.0, -2.93, 0.11], "Ga140": [2.98, -0.85, 0.09], "Ga107": [-1.75, -0.52, -2.51], "Ga110": [0.47, 1.77, -2.51], "Ga141": [-0.86, 2.99, 0.14], "Ga143": [2.19, 2.26, 0.32], "N93": [-0.01, 0.02, -3.17], "Ga109": [1.31, -1.26, -2.61], "Ga148": [-3.09, 0.88, -0.03], "O151": [2.12, -1.93, 1.52], "Ga136": [-2.28, -2.44, 0.09], "H155": [-1.03, 2.88, 1.65], "N128": [3.48, 0.97, -0.4]}, "PBEsol's initial-state changes of the near atoms' lines, with no hole, eV": {"N124 1s": 0.97, "N125 1s": 0.97, "N122 1s": 0.99, "Ga137 2p": 0.64, "Ga140 2p": 0.7, "Ga107 2p": 0.59, "Ga110 2p": 0.61, "Ga141 2p": 0.64, "Ga143 2p": 0.66, "N93 1s": 0.45, "Ga109 2p": 0.62, "Ga148 2p": 0.6, "O151 1s": 0.68, "Ga136 2p": 0.63, "N128 1s": 0.48}}, {"charge": "0", "net_spin_moment_mu_B": 0, "Fermi levels at which our DFT code's HSE06 has it lowest of the charges that stayed at the defect, in eV over the valence edge of GaN where that layer comes nearest, in a gap of 3.21 eV": [2.72, 3.21], "place": "0.6 Å into the GaN from interface 1", "new_bonds_angstrom": {"N122–Si267": 1.93, "N124–Si267": 1.88, "N125–Si267": 1.89}, "atoms_with_a_hole": [{"atom": "Si267", "which": "added", "place": "0.6 Å into the GaN from interface 1", "bonds_angstrom": {"N124": 1.879, "N125": 1.885, "N122": 1.928}, "bond_angles_degrees": [100, 102, 106], "iao_charge": 0.72, "Si 2p shift, eV": {"HSE06": -2.5, "r²SCAN": -2.56, "PBEsol": -2.25}, "parts_of_PBEsol's_shift_eV": {"initial_state": -0.61, "final_state": -1.64}}, {"atom": "N124", "which": "bonded to the added Si", "place": "1.5 Å into the GaN from interface 1", "bonds_angstrom": {"Si267": 1.879, "Ga109": 1.905, "Ga137": 1.933, "Ga140": 1.97}, "iao_charge": -0.9, "N 1s shift, eV": {"HSE06": -0.3, "r²SCAN": -0.27, "PBEsol": -0.24}, "parts_of_PBEsol's_shift_eV": {"initial_state": -0.3, "final_state": 0.06}, "change_eV": {"HSE06": 0.1, "r²SCAN": 0.14, "PBEsol": 0.13}, "parts_of_PBEsol's_change_eV": {"initial_state": 0.22, "final_state": -0.09}}, {"atom": "N125", "which": "bonded to the added Si", "place": "1.3 Å into the GaN from interface 1", "bonds_angstrom": {"Si267": 1.885, "Ga110": 1.945, "Ga141": 1.974, "Ga143": 2.004}, "iao_charge": -0.87, "N 1s shift, eV": {"HSE06": -0.28, "r²SCAN": -0.23, "PBEsol": -0.23}, "parts_of_PBEsol's_shift_eV": {"initial_state": -0.19, "final_state": -0.04}, "change_eV": {"HSE06": 0.11, "r²SCAN": 0.15, "PBEsol": 0.15}, "parts_of_PBEsol's_change_eV": {"initial_state": 0.26, "final_state": -0.11}}], "near_atoms_angstrom": {"Si267": [0.0, 0.0, 0.0], "N124": [1.16, -1.14, -0.95], "N125": [0.44, 1.66, -0.79], "N122": [-1.72, -0.5, -0.7], "Ga137": [0.98, -2.89, -0.15], "Ga140": [2.95, -0.83, -0.18], "Ga141": [-0.85, 2.99, -0.12], "Ga143": [2.15, 2.27, 0.06], "O151": [2.15, -1.95, 1.27], "Ga148": [-3.08, 0.88, -0.3], "Ga107": [-1.75, -0.5, -2.74], "Ga110": [0.46, 1.78, -2.73], "Ga136": [-2.27, -2.38, -0.21], "Ga109": [1.29, -1.23, -2.84], "H155": [-1.05, 2.96, 1.39], "N93": [-0.02, 0.04, -3.44], "O266": [0.73, -1.07, 3.36]}, "PBEsol's initial-state changes of the near atoms' lines, with no hole, eV": {"N124 1s": 0.22, "N125 1s": 0.26, "N122 1s": 0.21, "Ga137 2p": 0.11, "Ga140 2p": 0.17, "Ga141 2p": 0.15, "Ga143 2p": 0.18, "O151 1s": 0.15, "Ga148 2p": 0.14, "Ga107 2p": 0.02, "Ga110 2p": 0.09, "Ga136 2p": 0.17, "Ga109 2p": 0.09, "N93 1s": -0.05, "O266 1s": 0.01}}], "agreement_of_the_functionals_on_the_changes": {"margin": 0.1, "all methods": {"on_each_atom's_sign": {"agree": 5, "disagree": 0, "too_close_to_tell": 1}, "on_each_pair's_order": {"agree": 12, "disagree": 0, "too_close_to_tell": 3}}, "r²SCAN against HSE06": {"on_each_atom's_sign": {"agree": 5, "disagree": 0, "too_close_to_tell": 1}, "on_each_pair's_order": {"agree": 12, "disagree": 0, "too_close_to_tell": 3}, "mean_difference": -0.015, "mean_absolute_difference_as_percent_of_the_mean_size": 4.1, "mean_absolute_difference_in_changes_between_atoms_as_percent_of_their_mean_size": 5.7}, "PBEsol against HSE06": {"on_each_atom's_sign": {"agree": 5, "disagree": 0, "too_close_to_tell": 1}, "on_each_pair's_order": {"agree": 12, "disagree": 0, "too_close_to_tell": 3}, "mean_difference": -0.08, "mean_absolute_difference_as_percent_of_the_mean_size": 10.2, "mean_absolute_difference_in_changes_between_atoms_as_percent_of_their_mean_size": 12.7}}, "median minutes for one hole on 32 CPUs, with each functional starting from the last one's orbitals": {"PBEsol": 6.8, "r²SCAN": 6.6, "HSE06": 51.7}, "run_times": ["single points of the ground state in VASP, in PBEsol, then r²SCAN, then HSE06, 4 runs (265 to 266 atoms): 3,553 to 10,068 s each on 32 vCPUs (AMD EPYC, Intel Xeon).", "single points with a core hole in VASP, in PBEsol, then r²SCAN, then HSE06, 15 runs (265 to 266 atoms): 2,924 to 10,441 s each on 32 vCPUs (AMD EPYC, Intel Xeon).", "single points with a core hole in VASP, in PBEsol, then r²SCAN, 2 runs (265 atoms): 882 to 2,434 s each on 32 vCPUs (AMD EPYC, Intel Xeon)."]}